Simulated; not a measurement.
{"formula": "PrTa3O9", "space_group": "P2_1/m", "property": "Bader charges", "method": {"name": "r²SCAN, with Bader's analysis of the density", "program": "our DFT code", "known_error": "In our tests on ten compounds of lanthanides with 4f in the core, our DFT code's charge on the lanthanide was 0.03 to 0.08 e higher than VASP's, and no other element's differed by more."}, "notes": ["Sites are numbered by element in the order of the structure's list, and are given only where an element's atoms differ by 0.05 e or more.", "A Bader charge is not an oxidation state: in a salt it's usually smaller, and in an alloy it also counts how the atoms share the space.", "Our own script averages the atoms' charges, and gives any maximum of the density on a bond between two like atoms of a non-metal or metalloid to those atoms.", "The values leave out spin–orbit coupling.", "The remaining notes are on the crystal's structure and ground state.", "Pr is calculated as trivalent, with its 4f electrons held in the core, so their moment and levels are left out. Its PAW file is pslibrary's, regenerated with an added f projector that was set by agreement with VASP.", "Pr's filled 4f level can really lie above the anions' bands, and narrow the gap greatly.", "The gap in r²SCAN is usually too narrow, unless a real 4f level lies inside it.", "The ground state's values with spin–orbit coupling are our DFT code's without it, plus the changes that VASP finds in r²SCAN, since our DFT code can't add it with our PAW files that hold 4f electrons in the core."], "structure": {"cell": {"a": 5.44, "b": 7.571, "c": 8.215, "beta": 92.42}, "sites": [["Pr", "2e", 0.0331, 0.25, 0.4337], ["Ta", "2a", 0, 0, 0], ["Ta", "4f", 0.4743, 0.0072, 0.6995], ["O", "2e", 0.0831, 0.25, 0.9856], ["O", "2e", 0.3565, 0.25, 0.6623], ["O", "2e", 0.4452, 0.25, 0.3115], ["O", "4f", 0.1561, 0.5535, 0.7876], ["O", "4f", 0.2681, 0.5367, 0.4672], ["O", "4f", 0.316, 0.5476, 0.1223]], "relaxed_in": "r²SCAN", "starting_structure": "a measured one from the Crystallography Open Database"}, "values": {"mean_charges_e": {"Pr": 2.3, "Ta": 3.05, "O": -1.27}, "charges_of_unlike_sites_e": {"Ta1": 3.09, "Ta2": 3.02, "O1": -1.21, "O2": -1.28, "O3": -1.3, "O4": -1.29, "O5": -1.35, "O6": -1.18}, "mean_basin_volumes_Å3": {"Pr": 16.8, "Ta": 9.1, "O": 13.9}}, "ground_state": {"method": "r²SCAN", "program": "our DFT code", "energy_above_hull_meV_per_atom": 0, "magnetic_order_without_4f_moments": "none"}, "run_times": {"this_property": ["Our DFT code, r²SCAN single point with Bader charges (26 atoms, 112 k-points): 21 s on 16 vCPUs (AMD EPYC)."]}}